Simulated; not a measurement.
{"formula": "KBaMoF6", "space_group": "P-31c", "property": "magnetic ground state among collinear orders", "method": {"name": "r²SCAN+U (U = 2.7 eV on Mo)", "program": "dft", "known_error": "On oxides and halides with a U in our tests, it told rightly whether a magnet has a net moment or is an antiferromagnet in 158 of 184, missed measured ordered moments by 0.3 μB on average, and gave an order to 10 of 11 that really have none. Its competing phases and elements may have used any of our builds. Put on one zero, their energies agreed within 0.13 meV per atom in nine of ten, but about one magnetic run in fifty ended in another state."}, "notes": ["The moments are spins alone, and a site's is that within a sphere whose radius is about 0.4 of its atom's shortest bond. That holds only a third to three quarters of a 4d or 5d ion's spin.", "The gap in r²SCAN+U may be too narrow, but a U on Mo or W can also open a gap in a crystal that is really a metal."], "caution": "Some of these results are doubtful; see the notes after them.", "structure": {"cell": {"a": 6.568, "c": 8.337}, "sites": [["K", "2b", 0, 0, 0], ["Ba", "2c", "1/3", "2/3", 0.25], ["Mo", "2d", "2/3", "1/3", 0.25], ["F", "12i", 0.0632, 0.3946, 0.6238]], "relaxed_in": "r²SCAN+U (U = 2.7 eV on Mo)", "starting_structure": "a calculated one from the Alexandria database"}, "values": {"magnetic_order": "ferromagnetic", "kind_of_order_is_decided_in_this_method": false, "net_moment_μB_per_formula_unit": 3.0, "magnetisation_T": 0.22, "site_moments_μB": {"Mo": 1.74, "F": 0.03}, "list_of_orders": [{"order": "spins opposed in all of the Mo–Mo pairs at 5.64 Å and none at 6.57 Å", "energy_meV_per_magnetic_atom": -0.1}, {"order": "spins opposed in half of the Mo–Mo pairs at 5.64 Å and none at 6.57 Å", "energy_meV_per_magnetic_atom": 0.0}, {"order": "spins opposed in 2/3 of the Mo–Mo pairs at 5.64 Å and 2/3 at 6.57 Å", "energy_meV_per_magnetic_atom": 0.0}, {"order": "spins opposed in half of the Mo–Mo pairs at 5.64 Å and 2/3 at 6.57 Å", "energy_meV_per_magnetic_atom": 0.0}, {"order": "parallel spins", "energy_meV_per_magnetic_atom": 0}]}, "ground_state": {"method": "r²SCAN+U", "program": "dft", "energy_above_hull_meV_per_atom": 44}, "notes_on_the_results": {"notes": ["By their coarse meshes of k-points, the list's energies can be several meV off.", "The lowest orders that were compared lie within 1 meV per magnetic atom of each other, so in this method the crystal would order only below about 10 K, if at all, unless other pairs of spins couple more strongly.", "The magnetic order is undecided, since the lowest states are too close to rank with confidence. One of them has opposed spins and no net moment, and the values are for another.", "No state is clearly lower than this one, of those found from 12 collinear starts. The list's distances and energies, per Mo, are from rougher runs with fewer k-points, on the structure relaxed from parallel spins. With the full k-points, and relaxed only where that promised a gain, the best other state lies 0.1 meV per Mo lower. That is so slight that parallel spins are shown by convention. The list leaves out further states, from 0.0 up."]}}